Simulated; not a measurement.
{"material": "amorphous P₀.₈Al₀.₂O₂.₃ on GaN", "family": "amorphous insulators on GaN and silicon carbide", "design": {"channel": "GaN", "host": "P", "guest": "Al", "share": 0.2, "nitrogen": 0}, "what": "one periodic stack of amorphous P₀.₈Al₀.₂O₂.₃ and GaN(0001), with two interfaces", "formula": "Al7Ga120H18N120O92P29", "method": "Quenched from the melt with the learned potential PET-MAD, and partly relaxed in r²SCAN with the channel's inner planes held. The barriers use this stack's line-up, HSE06 edges for the channel, and dielectric-dependent PBE0 edges for the vibrating glass. The channel is two mirrored halves, whose backs are capped with hydrogen and face each other across a gap.", "check_against_measurements": {"summary": "Barriers for holes were compared with 18 photoemission values from three groups, mostly of simple oxides on GaN. A change of insulator within one group's values was 0.63 eV off, against 1.03 eV for predicting no change, but among the metal oxides alone it was hardly better than predicting no change. Barriers for electrons failed the same check (1.6 eV off, no better than no change), and oxynitrides, the interface's own dipole and the other properties are unchecked.", "properties": {"barrier for holes": {"bar": "missed, with an error in a change of 0.63 eV, where 0.5 was allowed and predicting no change gives 1.03", "least_change_taken_as_resolved": "0.65 eV"}}, "failed": {"barrier for electrons": "an error in a change of 1.63 eV, against a bar of 0.50 and 1.60 for predicting no change"}}, "known_limit": "Against 12 measured cases on GaN and SiC, ten of this method's conduction edges were within about 0.8 eV, as often high as low. MgO's was about 3 eV too low, and that of an oxide of Al and Ti 1.5 eV too high. So a change in the barrier for electrons between insulators was no better than predicting none.", "caveats": ["By our own rule, a cell is partly crystallised if its cations' strongest Bragg peak is over half a perfect crystal's. Glassy ones have 0.15 to 0.4 of it, and some lie between.", "The hybrid's gaps of these glasses can miss those of real films by about 2 eV either way. Silica's is 9.9 eV against a measured 8.9 (Afanas'ev and Stesmans, 2000), and MgO's barriers on GaN are 2.3 eV for holes and 0.1 for electrons, against a measured 1.2 and 2.8 (Supardan and colleagues, 2019)."], "quench_ps": 13.8, "partly_crystallised": false, "strongest_bragg_peak_of_the_cations": 0.236, "barriers_ev": {"electrons": 4.851, "holes": 1.452}, "r2scan_gap_at_one_k_point_ev": 0.382, "largest_force_left_ev_angstrom": 0.075, "structure_from_learned_potential": {"lattice_angstrom": [[9.567, 5.524, 0.0], [-9.567, 5.524, 0.0], [0.0, 0.0, 50.055]], "sites_fractional": [["Ga", 0.0039, 0.4983, 0.5589], ["Ga", 0.1704, 0.8327, 0.5592], ["Ga", 0.9942, 0.9986, 0.5605], ["Ga", 0.1646, 0.3295, 0.5594], ["Ga", 0.3343, 0.6647, 0.5601], ["Ga", 0.3343, 0.1698, 0.5601], ["Ga", 0.5021, 0.5016, 0.5589], ["Ga", 0.664, 0.83, 0.561], ["Ga", 0.5046, 0.9989, 0.562], ["Ga", 0.6605, 0.3259, 0.5585], ["Ga", 0.8438, 0.6703, 0.5617], ["Ga", 0.8347, 0.1731, 0.5588], ["N", 0.169, 0.6652, 0.547], ["N", 0.3382, 0.0026, 0.5492], ["N", 0.164, 0.1612, 0.5479], ["N", 0.3308, 0.4954, 0.5472], ["N", 0.4996, 0.832, 0.5475], ["N", 0.4987, 0.3352, 0.5465], ["N", 0.6756, 0.6683, 0.5481], ["N", 0.8292, 0.0007, 0.5486], ["N", 0.6644, 0.1624, 0.5464], ["N", 0.8322, 0.4969, 0.5492], ["N", 0.0044, 0.8375, 0.5477], ["N", 0.0028, 0.333, 0.5459], ["Ga", 0.1675, 0.6663, 0.5082], ["Ga", 0.335, 0.0007, 0.5092], ["Ga", 0.1663, 0.1657, 0.5086], ["Ga", 0.3326, 0.4993, 0.5084], ["Ga", 0.5001, 0.8336, 0.5088], ["Ga", 0.4996, 0.3338, 0.508], ["Ga", 0.6685, 0.6674, 0.5089], ["Ga", 0.8323, 0.9998, 0.5089], ["Ga", 0.6658, 0.1652, 0.5081], ["Ga", 0.833, 0.4999, 0.509], ["Ga", 0.0004, 0.834, 0.5086], ["Ga", 0.0005, 0.3332, 0.5077], ["N", 0.0, 0.5, 0.4959], ["N", 0.1667, 0.8333, 0.4959], ["N", 0.0, 0.0, 0.4959], ["N", 0.1667, 0.3333, 0.4959], ["N", 0.3333, 0.6667, 0.4959], ["N", 0.3333, 0.1667, 0.4959], ["N", 0.5, 0.5, 0.4959], ["N", 0.6667, 0.8333, 0.4959], ["N", 0.5, 0.0, 0.4959], ["N", 0.6667, 0.3333, 0.4959], ["N", 0.8333, 0.6667, 0.4959], ["N", 0.8333, 0.1667, 0.4959], ["Ga", 0.0, 0.5, 0.4568], ["Ga", 0.1667, 0.8333, 0.4568], ["Ga", 0.0, 0.0, 0.4568], ["Ga", 0.1667, 0.3333, 0.4568], ["Ga", 0.3333, 0.6667, 0.4568], ["Ga", 0.3333, 0.1667, 0.4568], ["Ga", 0.5, 0.5, 0.4568], ["Ga", 0.6667, 0.8333, 0.4568], ["Ga", 0.5, 0.0, 0.4568], ["Ga", 0.6667, 0.3333, 0.4568], ["Ga", 0.8333, 0.6667, 0.4568], ["Ga", 0.8333, 0.1667, 0.4568], ["N", 0.1667, 0.6667, 0.444], ["N", 0.3333, 1.0, 0.444], ["N", 0.1667, 0.1667, 0.444], ["N", 0.3333, 0.5, 0.444], ["N", 0.5, 0.8333, 0.444], ["N", 0.5, 0.3333, 0.444], ["N", 0.6667, 0.6667, 0.444], ["N", 0.8333, 1.0, 0.444], ["N", 0.6667, 0.1667, 0.444], ["N", 0.8333, 0.5, 0.444], ["N", 0.0, 0.8333, 0.444], ["N", 1.0, 0.3333, 0.444], ["Ga", 0.1667, 0.6667, 0.4049], ["Ga", 0.3333, 1.0, 0.4049], ["Ga", 0.1667, 0.1667, 0.4049], ["Ga", 0.3333, 0.5, 0.4049], ["Ga", 0.5, 0.8333, 0.4049], ["Ga", 0.5, 0.3333, 0.4049], ["Ga", 0.6667, 0.6667, 0.4049], ["Ga", 0.8333, 1.0, 0.4049], ["Ga", 0.6667, 0.1667, 0.4049], ["Ga", 0.8333, 0.5, 0.4049], ["Ga", 0.0, 0.8333, 0.4049], ["Ga", 1.0, 0.3333, 0.4049], ["N", 0.0, 0.5, 0.3921], ["N", 0.1667, 0.8333, 0.3921], ["N", 0.0, 0.0, 0.3921], ["N", 0.1667, 0.3333, 0.3921], ["N", 0.3333, 0.6667, 0.3921], ["N", 0.3333, 0.1667, 0.3921], ["N", 0.5, 0.5, 0.3921], ["N", 0.6667, 0.8333, 0.3921], ["N", 0.5, 0.0, 0.3921], ["N", 0.6667, 0.3333, 0.3921], ["N", 0.8333, 0.6667, 0.3921], ["N", 0.8333, 0.1667, 0.3921], ["Ga", 0.0, 0.5, 0.353], ["Ga", 0.1667, 0.8333, 0.353], ["Ga", 0.0, 0.0, 0.353], ["Ga", 0.1667, 0.3333, 0.353], ["Ga", 0.3333, 0.6667, 0.353], ["Ga", 0.3333, 0.1667, 0.353], ["Ga", 0.5, 0.5, 0.353], ["Ga", 0.6667, 0.8333, 0.353], ["Ga", 0.5, 0.0, 0.353], ["Ga", 0.6667, 0.3333, 0.353], ["Ga", 0.8333, 0.6667, 0.353], ["Ga", 0.8333, 0.1667, 0.353], ["N", 0.1667, 0.6667, 0.3402], ["N", 0.3333, 1.0, 0.3402], ["N", 0.1667, 0.1667, 0.3402], ["N", 0.3333, 0.5, 0.3402], ["N", 0.5, 0.8333, 0.3402], ["N", 0.5, 0.3333, 0.3402], ["N", 0.6667, 0.6667, 0.3402], ["N", 0.8333, 1.0, 0.3402], ["N", 0.6667, 0.1667, 0.3402], ["N", 0.8333, 0.5, 0.3402], ["N", 0.0, 0.8333, 0.3402], ["N", 1.0, 0.3333, 0.3402], ["H", 0.3333, 1.0, 0.3198], ["H", 0.1667, 0.1667, 0.3198], ["H", 0.3333, 0.5, 0.3198], ["H", 0.5, 0.8333, 0.3198], ["H", 0.6667, 0.6667, 0.3198], ["H", 0.6667, 0.1667, 0.3198], ["H", 0.8333, 0.5, 0.3198], ["H", 0.0, 0.8333, 0.3198], ["H", 1.0, 0.3333, 0.3198], ["Ga", 0.007, 0.5058, 0.9998], ["Ga", 0.1773, 0.8367, 0.0011], ["Ga", 0.012, 0.9976, 0.9955], ["Ga", 0.1667, 0.3327, 0.9983], ["Ga", 0.3341, 0.6665, 0.0008], ["Ga", 0.3286, 0.1618, 0.0016], ["Ga", 0.5011, 0.5004, 0.9994], ["Ga", 0.6687, 0.8312, 0.9978], ["Ga", 0.5066, 0.0029, 0.0009], ["Ga", 0.6646, 0.3281, 0.0004], ["Ga", 0.8349, 0.6594, 0.0009], ["Ga", 0.8368, 0.1629, 0.999], ["N", 0.1705, 0.6685, 0.0145], ["N", 0.3409, 0.0002, 0.0146], ["N", 0.1612, 0.1675, 0.0129], ["N", 0.3339, 0.4982, 0.012], ["N", 0.5044, 0.8335, 0.0119], ["N", 0.4978, 0.3327, 0.0122], ["N", 0.6698, 0.6655, 0.012], ["N", 0.8393, 0.9932, 0.0107], ["N", 0.6723, 0.1667, 0.0133], ["N", 0.834, 0.4933, 0.013], ["N", 0.0039, 0.8298, 0.011], ["N", 0.0027, 0.3357, 0.0113], ["Ga", 0.167, 0.6668, 0.0525], ["Ga", 0.3345, 0.9998, 0.0526], ["Ga", 0.1645, 0.1664, 0.0516], ["Ga", 0.3328, 0.499, 0.0514], ["Ga", 0.501, 0.8337, 0.0514], ["Ga", 0.4996, 0.3334, 0.0516], ["Ga", 0.6669, 0.6671, 0.0515], ["Ga", 0.8346, 0.9986, 0.0504], ["Ga", 0.6678, 0.1667, 0.0519], ["Ga", 0.8337, 0.4986, 0.052], ["Ga", 0.0008, 0.8341, 0.0511], ["Ga", 0.0005, 0.3336, 0.051], ["N", 0.0, 0.5, 0.0647], ["N", 0.1667, 0.8333, 0.0647], ["N", 0.0, 0.0, 0.0647], ["N", 0.1667, 0.3333, 0.0647], ["N", 0.3333, 0.6667, 0.0647], ["N", 0.3333, 0.1667, 0.0647], ["N", 0.5, 0.5, 0.0647], ["N", 0.6667, 0.8333, 0.0647], ["N", 0.5, 0.0, 0.0647], ["N", 0.6667, 0.3333, 0.0647], ["N", 0.8333, 0.6667, 0.0647], ["N", 0.8333, 0.1667, 0.0647], ["Ga", 0.0, 0.5, 0.1038], ["Ga", 0.1667, 0.8333, 0.1038], ["Ga", 0.0, 0.0, 0.1038], ["Ga", 0.1667, 0.3333, 0.1038], ["Ga", 0.3333, 0.6667, 0.1038], ["Ga", 0.3333, 0.1667, 0.1038], ["Ga", 0.5, 0.5, 0.1038], ["Ga", 0.6667, 0.8333, 0.1038], ["Ga", 0.5, 0.0, 0.1038], ["Ga", 0.6667, 0.3333, 0.1038], ["Ga", 0.8333, 0.6667, 0.1038], ["Ga", 0.8333, 0.1667, 0.1038], ["N", 0.1667, 0.6667, 0.1166], ["N", 0.3333, 1.0, 0.1166], ["N", 0.1667, 0.1667, 0.1166], ["N", 0.3333, 0.5, 0.1166], ["N", 0.5, 0.8333, 0.1166], ["N", 0.5, 0.3333, 0.1166], ["N", 0.6667, 0.6667, 0.1166], ["N", 0.8333, 1.0, 0.1166], ["N", 0.6667, 0.1667, 0.1166], ["N", 0.8333, 0.5, 0.1166], ["N", 0.0, 0.8333, 0.1166], ["N", 1.0, 0.3333, 0.1166], ["Ga", 0.1667, 0.6667, 0.1557], ["Ga", 0.3333, 1.0, 0.1557], ["Ga", 0.1667, 0.1667, 0.1557], ["Ga", 0.3333, 0.5, 0.1557], ["Ga", 0.5, 0.8333, 0.1557], ["Ga", 0.5, 0.3333, 0.1557], ["Ga", 0.6667, 0.6667, 0.1557], ["Ga", 0.8333, 1.0, 0.1557], ["Ga", 0.6667, 0.1667, 0.1557], ["Ga", 0.8333, 0.5, 0.1557], ["Ga", 0.0, 0.8333, 0.1557], ["Ga", 1.0, 0.3333, 0.1557], ["N", 0.0, 0.5, 0.1684], ["N", 0.1667, 0.8333, 0.1684], ["N", 0.0, 0.0, 0.1684], ["N", 0.1667, 0.3333, 0.1684], ["N", 0.3333, 0.6667, 0.1684], ["N", 0.3333, 0.1667, 0.1684], ["N", 0.5, 0.5, 0.1684], ["N", 0.6667, 0.8333, 0.1684], ["N", 0.5, 0.0, 0.1684], ["N", 0.6667, 0.3333, 0.1684], ["N", 0.8333, 0.6667, 0.1684], ["N", 0.8333, 0.1667, 0.1684], ["Ga", 0.0, 0.5, 0.2075], ["Ga", 0.1667, 0.8333, 0.2075], ["Ga", 0.0, 0.0, 0.2075], ["Ga", 0.1667, 0.3333, 0.2075], ["Ga", 0.3333, 0.6667, 0.2075], ["Ga", 0.3333, 0.1667, 0.2075], ["Ga", 0.5, 0.5, 0.2075], ["Ga", 0.6667, 0.8333, 0.2075], ["Ga", 0.5, 0.0, 0.2075], ["Ga", 0.6667, 0.3333, 0.2075], ["Ga", 0.8333, 0.6667, 0.2075], ["Ga", 0.8333, 0.1667, 0.2075], ["N", 0.1667, 0.6667, 0.2203], ["N", 0.3333, 1.0, 0.2203], ["N", 0.1667, 0.1667, 0.2203], ["N", 0.3333, 0.5, 0.2203], ["N", 0.5, 0.8333, 0.2203], ["N", 0.5, 0.3333, 0.2203], ["N", 0.6667, 0.6667, 0.2203], ["N", 0.8333, 1.0, 0.2203], ["N", 0.6667, 0.1667, 0.2203], ["N", 0.8333, 0.5, 0.2203], ["N", 0.0, 0.8333, 0.2203], ["N", 1.0, 0.3333, 0.2203], ["H", 0.3333, 1.0, 0.2407], ["H", 0.1667, 0.1667, 0.2407], ["H", 0.3333, 0.5, 0.2407], ["H", 0.5, 0.8333, 0.2407], ["H", 0.6667, 0.6667, 0.2407], ["H", 0.6667, 0.1667, 0.2407], ["H", 0.8333, 0.5, 0.2407], ["H", 0.0, 0.8333, 0.2407], ["H", 1.0, 0.3333, 0.2407], ["P", 0.9967, 0.2727, 0.7912], ["O", 0.7473, 0.6048, 0.6482], ["O", 0.4929, 0.6468, 0.6367], ["P", 0.805, 0.609, 0.9364], ["O", 0.8318, 0.3332, 0.7129], ["O", 0.6955, 0.3489, 0.6765], ["O", 0.0344, 0.7284, 0.7244], ["O", 0.6759, 0.1253, 0.6365], ["O", 0.7452, 0.5738, 0.8606], ["O", 0.0435, 0.1175, 0.6362], ["O", 0.6148, 0.2926, 0.9644], ["O", 0.3098, 0.9055, 0.6848], ["P", 0.2071, 0.2692, 0.7976], ["P", 0.2884, 0.3566, 0.6934], ["P", 0.4653, 0.9056, 0.7727], ["P", 0.6897, 0.4524, 0.8404], ["O", 0.0034, 0.3396, 0.9278], ["O", 0.8605, 0.6006, 0.7662], ["O", 0.4201, 0.7456, 0.6841], ["Al", 0.6714, 0.4422, 0.8885], ["P", 0.4734, 0.231, 0.6124], ["O", 0.2384, 0.0765, 0.9715], ["P", 0.0471, 0.7556, 0.6141], ["O", 0.5739, 0.0015, 0.6927], ["O", 0.4829, 0.6402, 0.9197], ["O", 0.898, 0.1844, 0.7683], ["O", 0.7277, 0.1112, 0.734], ["O", 0.0829, 0.8345, 0.7707], ["O", 0.2594, 0.3689, 0.7253], ["O", 0.6771, 0.1915, 0.9261], ["O", 0.037, 0.6821, 0.6388], ["O", 0.8922, 0.7361, 0.6864], ["O", 0.4598, 0.898, 0.6465], ["P", 0.0018, 0.8972, 0.9316], ["O", 0.5064, 0.0281, 0.9637], ["O", 0.1028, 0.2591, 0.5939], ["O", 0.85, 0.3701, 0.7595], ["O", 0.1925, 0.6857, 0.9221], ["O", 0.6277, 0.7833, 0.597], ["P", 0.9793, 0.9682, 0.6246], ["O", 0.3361, 0.2268, 0.8532], ["O", 0.7849, 0.496, 0.9173], ["O", 0.7062, 0.6682, 0.9302], ["O", 0.0454, 0.5651, 0.9641], ["O", 0.9592, 0.9241, 0.9589], ["O", 0.1591, 0.5443, 0.7285], ["O", 0.574, 0.2021, 0.7167], ["P", 0.3926, 0.3695, 0.8441], ["O", 0.83, 0.0829, 0.9062], ["P", 0.5801, 0.0662, 0.7212], ["P", 0.1711, 0.783, 0.792], ["O", 0.5849, 0.251, 0.5918], ["P", 0.4943, 0.6501, 0.6067], ["O", 0.4307, 0.0887, 0.627], ["O", 0.4633, 0.9598, 0.7377], ["O", 0.0739, 0.6244, 0.7917], ["O", 0.1716, 0.7984, 0.5952], ["O", 0.1739, 0.3267, 0.9606], ["P", 0.1119, 0.2786, 0.6243], ["O", 0.8227, 0.405, 0.626], ["O", 0.2134, 0.8258, 0.9636], ["O", 0.5045, 0.5239, 0.9621], ["O", 0.5175, 0.9664, 0.5983], ["P", 0.1872, 0.6743, 0.9512], ["O", 0.1518, 0.9616, 0.9235], ["O", 0.5003, 0.5224, 0.5954], ["P", 0.1434, 0.413, 0.7194], ["O", 0.4319, 0.1303, 0.9301], ["O", 0.5436, 0.4307, 0.8291], ["P", 0.9619, 0.732, 0.753], ["O", 0.5245, 0.8142, 0.7695], ["Al", 0.2837, 0.999, 0.9468], ["P", 0.7913, 0.7337, 0.6646], ["O", 0.0738, 0.1613, 0.9219], ["O", 0.8658, 0.8691, 0.6455], ["O", 0.5219, 0.0392, 0.7866], ["O", 0.2454, 0.4069, 0.9127], ["O", 0.9913, 0.3133, 0.6322], ["O", 0.6207, 0.7879, 0.9609], ["O", 0.3623, 0.6484, 0.596], ["P", 0.8606, 0.2659, 0.7415], ["O", 0.3026, 0.3798, 0.8187], ["O", 0.6967, 0.4708, 0.7193], ["O", 0.2049, 0.8634, 0.8164], ["O", 0.1603, 0.391, 0.6879], ["O", 0.0425, 0.1847, 0.8092], ["O", 0.9226, 0.9215, 0.9084], ["P", 0.9597, 0.0769, 0.8983], ["O", 0.3994, 0.4843, 0.8625], ["O", 0.3423, 0.2072, 0.5973], ["O", 0.0231, 0.4808, 0.5953], ["O", 0.2461, 0.371, 0.6363], ["Al", 0.8974, 0.4828, 0.79], ["O", 0.7772, 0.4697, 0.8157], ["P", 0.1284, 0.3184, 0.9316], ["O", 0.9509, 0.736, 0.9289], ["Al", 0.4124, 0.4837, 0.8984], ["O", 0.3055, 0.6578, 0.9644], ["O", 0.8264, 0.1369, 0.9641], ["O", 0.6634, 0.3335, 0.86], ["Al", 0.8324, 0.1907, 0.9323], ["O", 0.5228, 0.4202, 0.9022], ["O", 0.9489, 0.36, 0.8052], ["P", 0.5627, 0.1644, 0.9461], ["P", 0.4246, 0.8829, 0.6783], ["O", 0.0115, 0.108, 0.8712], ["O", 0.5372, 0.3485, 0.6324], ["O", 0.9094, 0.6969, 0.5974], ["P", 0.5676, 0.6546, 0.9444], ["O", 0.2953, 0.8105, 0.7727], ["O", 0.9976, 0.2793, 0.7273], ["O", 0.4246, 0.4899, 0.6863], ["O", 0.8963, 0.8132, 0.7371], ["Al", 0.7071, 0.427, 0.6465], ["P", 0.7049, 0.3561, 0.707], ["P", 0.9904, 0.832, 0.7105], ["O", 0.0878, 0.9212, 0.6229], ["Al", 0.4915, 0.6498, 0.6713], ["O", 0.2553, 0.1871, 0.7836], ["P", 0.9109, 0.3574, 0.6116], ["P", 0.5366, 0.0263, 0.6268], ["O", 0.0833, 0.972, 0.7011], ["O", 0.7993, 0.5818, 0.9659], ["O", 0.8276, 0.2336, 0.593], ["O", 0.1545, 0.3599, 0.7796], ["O", 0.2725, 0.2264, 0.6835], ["O", 0.9217, 0.9634, 0.597], ["O", 0.6755, 0.7454, 0.6775]]}, "structure_after_r2scan": {"lattice_angstrom": [[9.567, 5.524, 0.0], [-9.567, 5.524, 0.0], [0.0, 0.0, 50.055]], "sites_fractional": [["Ga", 0.0025, 0.4993, 0.5593], ["Ga", 0.1683, 0.8349, 0.5599], ["Ga", 0.9932, 0.9999, 0.561], ["Ga", 0.1644, 0.3311, 0.56], ["Ga", 0.3325, 0.6665, 0.5603], ["Ga", 0.3355, 0.172, 0.5611], ["Ga", 0.5003, 0.5043, 0.5598], ["Ga", 0.6628, 0.8318, 0.5616], ["Ga", 0.5021, 0.9999, 0.5624], ["Ga", 0.6614, 0.3294, 0.5581], ["Ga", 0.8414, 0.6712, 0.562], ["Ga", 0.8338, 0.1745, 0.5596], ["N", 0.1674, 0.6676, 0.5475], ["N", 0.3365, 0.0041, 0.5493], ["N", 0.1645, 0.1628, 0.5486], ["N", 0.3297, 0.4975, 0.5474], ["N", 0.4987, 0.834, 0.5477], ["N", 0.498, 0.338, 0.5469], ["N", 0.6737, 0.6698, 0.5485], ["N", 0.8284, 0.0021, 0.5488], ["N", 0.6635, 0.1635, 0.5468], ["N", 0.8328, 0.4997, 0.5488], ["N", 0.0021, 0.8385, 0.5479], ["N", 0.0023, 0.3342, 0.5463], ["Ga", 0.1674, 0.6667, 0.5085], ["Ga", 0.3347, 0.001, 0.5094], ["Ga", 0.1664, 0.1658, 0.509], ["Ga", 0.3325, 0.4995, 0.5086], ["Ga", 0.5001, 0.834, 0.509], ["Ga", 0.4992, 0.3342, 0.5083], ["Ga", 0.6683, 0.6674, 0.5092], ["Ga", 0.8321, 0.0, 0.5091], ["Ga", 0.6657, 0.165, 0.5083], ["Ga", 0.8333, 0.5005, 0.5089], ["Ga", 0.0001, 0.8341, 0.5088], ["Ga", 0.0005, 0.3334, 0.508], ["N", 0.0, 0.5, 0.4959], ["N", 0.1667, 0.8333, 0.4959], ["N", 0.0, 0.0, 0.4959], ["N", 0.1667, 0.3333, 0.4959], ["N", 0.3333, 0.6667, 0.4959], ["N", 0.3333, 0.1667, 0.4959], ["N", 0.5, 0.5, 0.4959], ["N", 0.6667, 0.8333, 0.4959], ["N", 0.5, 0.0, 0.4959], ["N", 0.6667, 0.3333, 0.4959], ["N", 0.8333, 0.6667, 0.4959], ["N", 0.8333, 0.1667, 0.4959], ["Ga", 0.0, 0.5, 0.4568], ["Ga", 0.1667, 0.8333, 0.4568], ["Ga", 0.0, 0.0, 0.4568], ["Ga", 0.1667, 0.3333, 0.4568], ["Ga", 0.3333, 0.6667, 0.4568], ["Ga", 0.3333, 0.1667, 0.4568], ["Ga", 0.5, 0.5, 0.4568], ["Ga", 0.6667, 0.8333, 0.4568], ["Ga", 0.5, 0.0, 0.4568], ["Ga", 0.6667, 0.3333, 0.4568], ["Ga", 0.8333, 0.6667, 0.4568], ["Ga", 0.8333, 0.1667, 0.4568], ["N", 0.1667, 0.6667, 0.444], ["N", 0.3333, 1.0, 0.444], ["N", 0.1667, 0.1667, 0.444], ["N", 0.3333, 0.5, 0.444], ["N", 0.5, 0.8333, 0.444], ["N", 0.5, 0.3333, 0.444], ["N", 0.6667, 0.6667, 0.444], ["N", 0.8333, 1.0, 0.444], ["N", 0.6667, 0.1667, 0.444], ["N", 0.8333, 0.5, 0.444], ["N", 0.0, 0.8333, 0.444], ["N", 1.0, 0.3333, 0.444], ["Ga", 0.1667, 0.6667, 0.4049], ["Ga", 0.3333, 1.0, 0.4049], ["Ga", 0.1667, 0.1667, 0.4049], ["Ga", 0.3333, 0.5, 0.4049], ["Ga", 0.5, 0.8333, 0.4049], ["Ga", 0.5, 0.3333, 0.4049], ["Ga", 0.6667, 0.6667, 0.4049], ["Ga", 0.8333, 1.0, 0.4049], ["Ga", 0.6667, 0.1667, 0.4049], ["Ga", 0.8333, 0.5, 0.4049], ["Ga", 0.0, 0.8333, 0.4049], ["Ga", 1.0, 0.3333, 0.4049], ["N", 0.0, 0.5, 0.3921], ["N", 0.1667, 0.8333, 0.3921], ["N", 0.0, 0.0, 0.3921], ["N", 0.1667, 0.3333, 0.3921], ["N", 0.3333, 0.6667, 0.3921], ["N", 0.3333, 0.1667, 0.3921], ["N", 0.5, 0.5, 0.3921], ["N", 0.6667, 0.8333, 0.3921], ["N", 0.5, 0.0, 0.3921], ["N", 0.6667, 0.3333, 0.3921], ["N", 0.8333, 0.6667, 0.3921], ["N", 0.8333, 0.1667, 0.3921], ["Ga", 0.0, 0.5, 0.353], ["Ga", 0.1667, 0.8333, 0.353], ["Ga", 0.0, 0.0, 0.353], ["Ga", 0.1667, 0.3333, 0.353], ["Ga", 0.3333, 0.6667, 0.353], ["Ga", 0.3333, 0.1667, 0.353], ["Ga", 0.5, 0.5, 0.353], ["Ga", 0.6667, 0.8333, 0.353], ["Ga", 0.5, 0.0, 0.353], ["Ga", 0.6667, 0.3333, 0.353], ["Ga", 0.8333, 0.6667, 0.353], ["Ga", 0.8333, 0.1667, 0.353], ["N", 0.1667, 0.6667, 0.3402], ["N", 0.3333, 1.0, 0.3402], ["N", 0.1667, 0.1667, 0.3402], ["N", 0.3333, 0.5, 0.3402], ["N", 0.5, 0.8333, 0.3402], ["N", 0.5, 0.3333, 0.3402], ["N", 0.6667, 0.6667, 0.3402], ["N", 0.8333, 1.0, 0.3402], ["N", 0.6667, 0.1667, 0.3402], ["N", 0.8333, 0.5, 0.3402], ["N", 0.0, 0.8333, 0.3402], ["N", 1.0, 0.3333, 0.3402], ["H", 0.3333, 1.0, 0.3198], ["H", 0.1667, 0.1667, 0.3198], ["H", 0.3333, 0.5, 0.3198], ["H", 0.5, 0.8333, 0.3198], ["H", 0.6667, 0.6667, 0.3198], ["H", 0.6667, 0.1667, 0.3198], ["H", 0.8333, 0.5, 0.3198], ["H", 0.0, 0.8333, 0.3198], ["H", 1.0, 0.3333, 0.3198], ["Ga", 0.0046, 0.5063, 0.0002], ["Ga", 0.1754, 0.8371, 0.0013], ["Ga", 0.013, 0.9987, 0.9953], ["Ga", 0.1643, 0.3332, 0.9988], ["Ga", 0.3322, 0.6674, 0.001], ["Ga", 0.3255, 0.1623, 0.0015], ["Ga", 0.4989, 0.5015, 0.9997], ["Ga", 0.6679, 0.8328, 0.9983], ["Ga", 0.506, 0.0029, 0.0012], ["Ga", 0.6607, 0.3271, 0.0006], ["Ga", 0.8323, 0.6595, 0.0003], ["Ga", 0.8351, 0.1632, 0.9993], ["N", 0.1689, 0.6694, 0.0147], ["N", 0.3399, 0.0014, 0.0143], ["N", 0.1601, 0.169, 0.0134], ["N", 0.3318, 0.4992, 0.0122], ["N", 0.5029, 0.8336, 0.0124], ["N", 0.4949, 0.3335, 0.0124], ["N", 0.6686, 0.6662, 0.0121], ["N", 0.8391, 0.9943, 0.0109], ["N", 0.671, 0.1675, 0.0137], ["N", 0.8312, 0.4936, 0.0128], ["N", 0.0018, 0.8294, 0.011], ["N", 0.0006, 0.3365, 0.0116], ["Ga", 0.1669, 0.6671, 0.0526], ["Ga", 0.3345, 0.0001, 0.0525], ["Ga", 0.1643, 0.1666, 0.0517], ["Ga", 0.3324, 0.4991, 0.0514], ["Ga", 0.5007, 0.8336, 0.0515], ["Ga", 0.499, 0.3335, 0.0516], ["Ga", 0.667, 0.6672, 0.0514], ["Ga", 0.8347, 0.9988, 0.0503], ["Ga", 0.6677, 0.1669, 0.052], ["Ga", 0.8333, 0.4988, 0.0518], ["Ga", 0.0002, 0.8338, 0.051], ["Ga", 0.0001, 0.3336, 0.051], ["N", 0.0, 0.5, 0.0647], ["N", 0.1667, 0.8333, 0.0647], ["N", 0.0, 0.0, 0.0647], ["N", 0.1667, 0.3333, 0.0647], ["N", 0.3333, 0.6667, 0.0647], ["N", 0.3333, 0.1667, 0.0647], ["N", 0.5, 0.5, 0.0647], ["N", 0.6667, 0.8333, 0.0647], ["N", 0.5, 0.0, 0.0647], ["N", 0.6667, 0.3333, 0.0647], ["N", 0.8333, 0.6667, 0.0647], ["N", 0.8333, 0.1667, 0.0647], ["Ga", 0.0, 0.5, 0.1038], ["Ga", 0.1667, 0.8333, 0.1038], ["Ga", 0.0, 0.0, 0.1038], ["Ga", 0.1667, 0.3333, 0.1038], ["Ga", 0.3333, 0.6667, 0.1038], ["Ga", 0.3333, 0.1667, 0.1038], ["Ga", 0.5, 0.5, 0.1038], ["Ga", 0.6667, 0.8333, 0.1038], ["Ga", 0.5, 0.0, 0.1038], ["Ga", 0.6667, 0.3333, 0.1038], ["Ga", 0.8333, 0.6667, 0.1038], ["Ga", 0.8333, 0.1667, 0.1038], ["N", 0.1667, 0.6667, 0.1166], ["N", 0.3333, 1.0, 0.1166], ["N", 0.1667, 0.1667, 0.1166], ["N", 0.3333, 0.5, 0.1166], ["N", 0.5, 0.8333, 0.1166], ["N", 0.5, 0.3333, 0.1166], ["N", 0.6667, 0.6667, 0.1166], ["N", 0.8333, 1.0, 0.1166], ["N", 0.6667, 0.1667, 0.1166], ["N", 0.8333, 0.5, 0.1166], ["N", 0.0, 0.8333, 0.1166], ["N", 1.0, 0.3333, 0.1166], ["Ga", 0.1667, 0.6667, 0.1557], ["Ga", 0.3333, 1.0, 0.1557], ["Ga", 0.1667, 0.1667, 0.1557], ["Ga", 0.3333, 0.5, 0.1557], ["Ga", 0.5, 0.8333, 0.1557], ["Ga", 0.5, 0.3333, 0.1557], ["Ga", 0.6667, 0.6667, 0.1557], ["Ga", 0.8333, 1.0, 0.1557], ["Ga", 0.6667, 0.1667, 0.1557], ["Ga", 0.8333, 0.5, 0.1557], ["Ga", 0.0, 0.8333, 0.1557], ["Ga", 1.0, 0.3333, 0.1557], ["N", 0.0, 0.5, 0.1684], ["N", 0.1667, 0.8333, 0.1684], ["N", 0.0, 0.0, 0.1684], ["N", 0.1667, 0.3333, 0.1684], ["N", 0.3333, 0.6667, 0.1684], ["N", 0.3333, 0.1667, 0.1684], ["N", 0.5, 0.5, 0.1684], ["N", 0.6667, 0.8333, 0.1684], ["N", 0.5, 0.0, 0.1684], ["N", 0.6667, 0.3333, 0.1684], ["N", 0.8333, 0.6667, 0.1684], ["N", 0.8333, 0.1667, 0.1684], ["Ga", 0.0, 0.5, 0.2075], ["Ga", 0.1667, 0.8333, 0.2075], ["Ga", 0.0, 0.0, 0.2075], ["Ga", 0.1667, 0.3333, 0.2075], ["Ga", 0.3333, 0.6667, 0.2075], ["Ga", 0.3333, 0.1667, 0.2075], ["Ga", 0.5, 0.5, 0.2075], ["Ga", 0.6667, 0.8333, 0.2075], ["Ga", 0.5, 0.0, 0.2075], ["Ga", 0.6667, 0.3333, 0.2075], ["Ga", 0.8333, 0.6667, 0.2075], ["Ga", 0.8333, 0.1667, 0.2075], ["N", 0.1667, 0.6667, 0.2203], ["N", 0.3333, 1.0, 0.2203], ["N", 0.1667, 0.1667, 0.2203], ["N", 0.3333, 0.5, 0.2203], ["N", 0.5, 0.8333, 0.2203], ["N", 0.5, 0.3333, 0.2203], ["N", 0.6667, 0.6667, 0.2203], ["N", 0.8333, 1.0, 0.2203], ["N", 0.6667, 0.1667, 0.2203], ["N", 0.8333, 0.5, 0.2203], ["N", 0.0, 0.8333, 0.2203], ["N", 1.0, 0.3333, 0.2203], ["H", 0.3333, 1.0, 0.2407], ["H", 0.1667, 0.1667, 0.2407], ["H", 0.3333, 0.5, 0.2407], ["H", 0.5, 0.8333, 0.2407], ["H", 0.6667, 0.6667, 0.2407], ["H", 0.6667, 0.1667, 0.2407], ["H", 0.8333, 0.5, 0.2407], ["H", 0.0, 0.8333, 0.2407], ["H", 1.0, 0.3333, 0.2407], ["P", 0.9582, 0.2861, 0.7937], ["O", 0.7566, 0.6269, 0.6508], ["O", 0.4839, 0.6574, 0.6374], ["P", 0.7894, 0.6055, 0.9358], ["O", 0.8124, 0.3466, 0.7141], ["O", 0.6856, 0.358, 0.6757], ["O", 0.0096, 0.7634, 0.7296], ["O", 0.6808, 0.0907, 0.6358], ["O", 0.7058, 0.5744, 0.8617], ["O", 0.0444, 0.123, 0.6369], ["O", 0.5918, 0.2801, 0.9658], ["O", 0.2753, 0.8999, 0.6856], ["P", 0.1652, 0.2783, 0.801], ["P", 0.2677, 0.3691, 0.6965], ["P", 0.4161, 0.9376, 0.7756], ["P", 0.6502, 0.4562, 0.8408], ["O", 0.9891, 0.3401, 0.9296], ["O", 0.8155, 0.6078, 0.7672], ["O", 0.4099, 0.763, 0.6854], ["Al", 0.6404, 0.4402, 0.8887], ["P", 0.4936, 0.2537, 0.6128], ["O", 0.2224, 0.0695, 0.9724], ["P", 0.0346, 0.7534, 0.6151], ["O", 0.5406, 0.0192, 0.6947], ["O", 0.4706, 0.648, 0.9212], ["O", 0.8593, 0.1959, 0.771], ["O", 0.6918, 0.1264, 0.7363], ["O", 0.0209, 0.8472, 0.777], ["O", 0.2335, 0.3857, 0.728], ["O", 0.6682, 0.1952, 0.927], ["O", 0.0284, 0.6709, 0.6382], ["O", 0.8908, 0.7778, 0.6884], ["O", 0.4354, 0.9097, 0.6479], ["P", 0.9835, 0.8926, 0.9311], ["O", 0.5146, 0.0229, 0.9643], ["O", 0.1118, 0.2684, 0.595], ["O", 0.8191, 0.3841, 0.7605], ["O", 0.1841, 0.6841, 0.9224], ["O", 0.6206, 0.7916, 0.5976], ["P", 0.9693, 0.972, 0.6259], ["O", 0.3033, 0.2405, 0.8568], ["O", 0.7621, 0.4908, 0.9165], ["O", 0.6935, 0.669, 0.9307], ["O", 0.0398, 0.5672, 0.9648], ["O", 0.9454, 0.9152, 0.9591], ["O", 0.1202, 0.5487, 0.7278], ["O", 0.5555, 0.2317, 0.717], ["P", 0.3593, 0.3802, 0.8461], ["O", 0.8173, 0.0866, 0.9061], ["P", 0.5472, 0.089, 0.7228], ["P", 0.1223, 0.7989, 0.7952], ["O", 0.6032, 0.2695, 0.5924], ["P", 0.4868, 0.6581, 0.6074], ["O", 0.4683, 0.129, 0.6314], ["O", 0.4256, 0.9941, 0.7394], ["O", 0.0345, 0.6394, 0.7925], ["O", 0.1606, 0.8089, 0.5961], ["O", 0.1586, 0.319, 0.9614], ["P", 0.1157, 0.2849, 0.6254], ["O", 0.8182, 0.3969, 0.6282], ["O", 0.2068, 0.8267, 0.9636], ["O", 0.4944, 0.526, 0.9627], ["O", 0.4919, 0.9706, 0.5992], ["P", 0.1809, 0.6746, 0.9514], ["O", 0.1339, 0.9605, 0.9229], ["O", 0.4932, 0.5309, 0.5961], ["P", 0.1104, 0.4174, 0.7204], ["O", 0.4182, 0.1145, 0.9316], ["O", 0.5047, 0.4354, 0.8296], ["P", 0.9161, 0.7464, 0.7564], ["O", 0.4732, 0.8442, 0.7733], ["Al", 0.2616, 0.9936, 0.9462], ["P", 0.7823, 0.753, 0.6665], ["O", 0.06, 0.1622, 0.9218], ["O", 0.8465, 0.8852, 0.6461], ["O", 0.4698, 0.0709, 0.7893], ["O", 0.2308, 0.4131, 0.9147], ["O", 0.9956, 0.3205, 0.6328], ["O", 0.6138, 0.7893, 0.962], ["O", 0.3544, 0.6552, 0.5965], ["P", 0.8307, 0.2778, 0.7433], ["O", 0.2615, 0.3883, 0.8221], ["O", 0.6932, 0.5006, 0.7158], ["O", 0.1531, 0.8648, 0.8211], ["O", 0.1296, 0.3864, 0.6895], ["O", 0.0007, 0.1979, 0.8125], ["O", 0.9028, 0.9208, 0.909], ["P", 0.945, 0.0772, 0.8982], ["O", 0.3776, 0.5, 0.8643], ["O", 0.356, 0.2125, 0.5982], ["O", 0.0159, 0.4844, 0.5958], ["O", 0.2471, 0.3749, 0.6386], ["Al", 0.8598, 0.495, 0.7909], ["O", 0.7383, 0.4786, 0.8161], ["P", 0.1134, 0.3172, 0.9325], ["O", 0.935, 0.7321, 0.9277], ["Al", 0.3951, 0.4931, 0.8997], ["O", 0.2991, 0.6589, 0.9648], ["O", 0.819, 0.1345, 0.9645], ["O", 0.6246, 0.3341, 0.8595], ["Al", 0.8203, 0.1896, 0.933], ["O", 0.4975, 0.4213, 0.9044], ["O", 0.9115, 0.3749, 0.8075], ["P", 0.5517, 0.1546, 0.9472], ["P", 0.3995, 0.8924, 0.6797], ["O", 0.9972, 0.1048, 0.8712], ["O", 0.5539, 0.3818, 0.6303], ["O", 0.8969, 0.6948, 0.5983], ["P", 0.557, 0.657, 0.9451], ["O", 0.2454, 0.8461, 0.7744], ["O", 0.9687, 0.2844, 0.7306], ["O", 0.3976, 0.5071, 0.689], ["O", 0.8476, 0.8222, 0.7397], ["Al", 0.7184, 0.4511, 0.6468], ["P", 0.6923, 0.3761, 0.7061], ["P", 0.962, 0.8637, 0.7156], ["O", 0.0656, 0.9096, 0.6273], ["Al", 0.4749, 0.6622, 0.6723], ["O", 0.2107, 0.1924, 0.7876], ["P", 0.9096, 0.3586, 0.6125], ["P", 0.5349, 0.0279, 0.6279], ["O", 0.0483, 0.0103, 0.7099], ["O", 0.7887, 0.5779, 0.9653], ["O", 0.8303, 0.2333, 0.594], ["O", 0.1168, 0.3711, 0.7827], ["O", 0.2668, 0.2428, 0.6887], ["O", 0.9228, 0.9693, 0.5974], ["O", 0.6588, 0.752, 0.6787]]}, "definitions": "The barrier for holes is the channel's valence edge less the insulator's, and that for electrons is the insulator's conduction edge less the channel's. By our own rule, the glass's valence edge passes over one filled level for every 20 anions, which in oxides usually puts it 0.2 to 0.7 eV under the highest, and with nitrogen can put it further. Its conduction edge passes over up to as many empty levels that are spread over fewer than ten atoms.", "run_times": ["r²SCAN and HSE06 on the channel's crystal (4 atoms): 11 s on 16 vCPUs (Intel Xeon).", "melt, quench and vibrations of the glass with PET-MAD, 6 runs (112 atoms): 1,599 to 1,708 s each on 4 vCPUs (AMD EPYC).", "r²SCAN relaxation of the glass in the DFT code, 6 runs (112 atoms): 231 to 1,158 s each on 16 vCPUs (AMD EPYC, Intel Xeon).", "levels of the glass in the DFT code, once with HSE06 and twice with dielectric-dependent PBE0, 6 runs (112 atoms): 265 to 820 s each on 16 vCPUs (AMD EPYC, Intel Xeon).", "melt and quench of the insulator on the channel with PET-MAD, 10 runs (296 atoms): 1,253 to 2,231 s each on 16 vCPUs (AMD EPYC).", "r²SCAN relaxation of the stack in the DFT code, 10 runs (386 atoms): 482 to 1,193 s each on 16 vCPUs (AMD EPYC, Intel Xeon)."]}